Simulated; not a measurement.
{"material": "amorphous Ba₀.₈Nb₀.₂O₁.₃ on Si", "family": "amorphous insulators on silicon, germanium and other cubic channels", "design": {"channel": "Si", "host": "Ba", "guest": "Nb", "share": 0.2, "nitrogen": 0}, "what": "one periodic stack of amorphous Ba₀.₈Nb₀.₂O₁.₃ and Si(001), with two interfaces", "formula": "Ba32Nb8O68Si88", "method": "A stack is periodic, with two abrupt interfaces on Si(001), and has no native oxide, interlayer, hydrogen or fixed charge. The insulator has just enough extra anions to take the electrons of the faces' cut bonds. The insulator was melted and quenched between the faces by the learned potential PET-MAD, with every mass set to 25 u, under restraints that keep the channel whole, its back bonds free of anions, the anions apart and the film unpolarised. Then r²SCAN relaxed it for up to about eight steps at one k-point, with the channel's inner planes held, and lined up the two sides by the potentials at their atoms. The insulator's edges are medians over 6 cells of the glass alone, which PET-MAD quenched and r²SCAN relaxed. They are from PBE0 with 1/ε∞ of exact exchange, in one snapshot of PET-MAD's zero-point and 300 K vibrations. The channel's edges are HSE06's at r²SCAN's lattice, with the valence edge raised as spin–orbit coupling raises r²SCAN's. The code is our DFT code, but for the channel's lattice and spin–orbit shift and the glass's ε∞, which are VASP's.", "check_against_measurements": {"summary": "This method failed its check, against internal photoemission from one group on 12 channels and photoemission from seven groups on silicon. Between channels, a change in the insulator's conduction edge over the channel's valence edge was 0.68 eV off (root mean square), where 0.5 was allowed and predicting no change gives 0.70. A change of insulator was 0.69 eV off for electrons, against 0.64, and 0.87 for holes, against 0.92. Without silica, both were about twice as far off as predicting no change. Against internal photoemission, the conduction edges of insulators other than silica lay 0.5 eV too low on silicon, on average, and 0.5 eV too high on germanium. Barriers for holes were 0.7 eV too high on average, and Al₂O₃'s and HfO₂'s on silicon 0.9 to 2.3 eV too high. Nine of the alloy channels weren't compared, SiGe among them. The channel's gap, which the barrier for electrons subtracts, is unchecked, as are the density, the permittivity and the bonds.", "properties": {}}, "caveats": ["The potential feels no long-range field, and it sets where the ions near the interface end up, and so the interface's dipole. Melting eight pairs again in r²SCAN moved their mean barriers by up to 0.7 eV, and the standard errors leave that out.", "A stack has a gap if r²SCAN gives it over 0.3 eV at its one k-point. The others are averaged in, and the mean is unsound if they are the majority.", "By our own rule, a cell is partly crystallised if its cations' strongest Bragg peak is over half a perfect crystal's. Glassy ones have 0.15 to 0.4 of it, and some lie between.", "The hybrid's gaps of these glasses can miss those of real films by about 2 eV either way. Silica's is 9.9 eV against a measured 8.9 (Afanas'ev and Stesmans, 2000)."], "this_stack": {"electron_barrier_ev": 0.722, "hole_barrier_ev": 2.774, "r2scan_gap_at_one_k_point_ev": 1.167}, "mean_of_all_stacks": {"electron_barrier_ev": 1.094, "hole_barrier_ev": 2.401, "percent_with_a_gap": 80.0}, "partly_crystallised": false, "strongest_bragg_peak_of_the_cations": 0.362, "mean_atom_of_the_channel_faces": {"bonds_to_insulator_anions": 2.0, "bonds_to_insulator_cations": 0.0, "bonds_along_the_face": 0.0, "share_with_under_four_bonds": 0.0}, "largest_force_left_ev_angstrom": 0.051, "quench_ps": 14.1, "structure_from_learned_potential": {"lattice_angstrom": [[10.88, 0.0, 0.0], [0.0, 10.88, 0.0], [0.0, 0.0, 34.795]], "sites_fractional": [["Si", 0.9778, 0.9805, 0.3909], ["Si", 0.2663, 0.2698, 0.3924], ["Si", 0.0184, 0.5149, 0.3919], ["Si", 0.2329, 0.7286, 0.3917], ["Si", 0.5232, 0.019, 0.3907], ["Si", 0.7335, 0.2303, 0.3911], ["Si", 0.4803, 0.4823, 0.3922], ["Si", 0.7735, 0.7688, 0.3919], ["Si", 0.1245, 0.3735, 0.3521], ["Si", 0.3743, 0.1245, 0.3536], ["Si", 0.1255, 0.8748, 0.3535], ["Si", 0.376, 0.6246, 0.352], ["Si", 0.6258, 0.3759, 0.3535], ["Si", 0.8742, 0.1235, 0.3517], ["Si", 0.6281, 0.8733, 0.3526], ["Si", 0.8756, 0.6236, 0.3532], ["Si", 0.9995, 0.2492, 0.3132], ["Si", 0.2498, 1.0, 0.3139], ["Si", 0.0009, 0.7492, 0.3133], ["Si", 0.2498, 0.4996, 0.3126], ["Si", 0.4994, 0.2508, 0.3135], ["Si", 0.7494, 0.9995, 0.3123], ["Si", 0.5008, 0.7506, 0.3134], ["Si", 0.7497, 0.5003, 0.3138], ["Si", 0.125, 0.125, 0.2736], ["Si", 0.375, 0.375, 0.2736], ["Si", 0.125, 0.625, 0.2736], ["Si", 0.375, 0.875, 0.2736], ["Si", 0.625, 0.125, 0.2736], ["Si", 0.875, 0.375, 0.2736], ["Si", 0.625, 0.625, 0.2736], ["Si", 0.875, 0.875, 0.2736], ["Si", 0.0, 0.0, 0.2345], ["Si", 0.25, 0.25, 0.2345], ["Si", 0.0, 0.5, 0.2345], ["Si", 0.25, 0.75, 0.2345], ["Si", 0.5, 0.0, 0.2345], ["Si", 0.75, 0.25, 0.2345], ["Si", 0.5, 0.5, 0.2345], ["Si", 0.75, 0.75, 0.2345], ["Si", 0.125, 0.375, 0.1954], ["Si", 0.375, 0.125, 0.1954], ["Si", 0.125, 0.875, 0.1954], ["Si", 0.375, 0.625, 0.1954], ["Si", 0.625, 0.375, 0.1954], ["Si", 0.875, 0.125, 0.1954], ["Si", 0.625, 0.875, 0.1954], ["Si", 0.875, 0.625, 0.1954], ["Si", 0.0, 0.25, 0.1563], ["Si", 0.25, 0.0, 0.1563], ["Si", 0.0, 0.75, 0.1563], ["Si", 0.25, 0.5, 0.1563], ["Si", 0.5, 0.25, 0.1563], ["Si", 0.75, 0.0, 0.1563], ["Si", 0.5, 0.75, 0.1563], ["Si", 0.75, 0.5, 0.1563], ["Si", 0.125, 0.125, 0.1173], ["Si", 0.375, 0.375, 0.1173], ["Si", 0.125, 0.625, 0.1173], ["Si", 0.375, 0.875, 0.1173], ["Si", 0.625, 0.125, 0.1173], ["Si", 0.875, 0.375, 0.1173], ["Si", 0.625, 0.625, 0.1173], ["Si", 0.875, 0.875, 0.1173], ["Si", 0.9994, 0.001, 0.0773], ["Si", 0.2515, 0.2499, 0.0785], ["Si", 0.0002, 0.5019, 0.077], ["Si", 0.2491, 0.7506, 0.077], ["Si", 0.5, 0.0022, 0.077], ["Si", 0.7489, 0.2513, 0.0767], ["Si", 0.5012, 0.4998, 0.0783], ["Si", 0.752, 0.7506, 0.0777], ["Si", 0.1309, 0.3783, 0.0395], ["Si", 0.3784, 0.1317, 0.0376], ["Si", 0.1253, 0.8764, 0.037], ["Si", 0.3771, 0.6248, 0.0391], ["Si", 0.6259, 0.379, 0.0373], ["Si", 0.8763, 0.1294, 0.0372], ["Si", 0.6299, 0.8799, 0.0384], ["Si", 0.8805, 0.6307, 0.0368], ["Si", 0.0246, 0.2391, 0.0002], ["Si", 0.2327, 0.0243, 0.0002], ["Si", 0.9816, 0.7763, 0.9954], ["Si", 0.2707, 0.4839, 0.9991], ["Si", 0.4805, 0.2784, 0.9968], ["Si", 0.7718, 0.9854, 0.9976], ["Si", 0.5219, 0.7338, 0.002], ["Si", 0.7352, 0.525, 0.9991], ["Ba", 0.9069, 0.2822, 0.7325], ["Nb", 0.8876, 0.6212, 0.7068], ["O", 0.6183, 0.3751, 0.877], ["O", 0.0265, 0.0341, 0.4307], ["O", 0.6734, 0.9783, 0.8578], ["Ba", 0.0835, 0.7938, 0.6201], ["O", 0.0287, 0.1568, 0.7898], ["O", 0.2095, 0.5429, 0.9616], ["O", 0.0229, 0.7358, 0.9527], ["Ba", 0.9918, 0.2304, 0.4692], ["O", 0.9886, 0.2923, 0.9583], ["O", 0.0933, 0.5576, 0.5997], ["O", 0.8164, 0.2816, 0.8007], ["Nb", 0.4544, 0.3285, 0.87], ["Ba", 0.2244, 0.095, 0.5635], ["O", 0.7265, 0.7162, 0.4323], ["O", 0.6137, 0.6947, 0.8066], ["O", 0.8207, 0.0545, 0.7226], ["O", 0.7287, 0.0686, 0.5212], ["Nb", 0.156, 0.4379, 0.5661], ["O", 0.2518, 0.3323, 0.5956], ["O", 0.4978, 0.9014, 0.6906], ["O", 0.3636, 0.4613, 0.8857], ["Ba", 0.748, 0.496, 0.4634], ["O", 0.9758, 0.437, 0.8382], ["O", 0.0137, 0.7422, 0.6865], ["O", 0.9999, 0.4867, 0.7041], ["O", 0.9916, 0.4654, 0.4351], ["Ba", 0.4681, 0.2221, 0.6331], ["Ba", 0.2585, 0.7582, 0.9292], ["Ba", 0.5674, 0.9357, 0.5587], ["Ba", 0.9918, 0.9179, 0.7464], ["O", 0.036, 0.3498, 0.5409], ["Ba", 0.1634, 0.1615, 0.9127], ["O", 0.6249, 0.1278, 0.4009], ["Ba", 0.2783, 0.1216, 0.8083], ["O", 0.7796, 0.4856, 0.9563], ["O", 0.4315, 0.3328, 0.8171], ["Ba", 0.7325, 0.9402, 0.6647], ["O", 0.7263, 0.7416, 0.8747], ["Ba", 0.5022, 0.0056, 0.928], ["O", 0.7776, 0.2773, 0.4327], ["Ba", 0.5208, 0.7586, 0.4622], ["O", 0.5105, 0.9245, 0.8016], ["O", 0.3931, 0.1729, 0.8827], ["Ba", 0.8655, 0.6484, 0.8225], ["O", 0.2182, 0.8594, 0.7891], ["Ba", 0.6759, 0.0895, 0.7844], ["O", 0.9008, 0.8362, 0.5816], ["Ba", 0.5727, 0.1761, 0.48], ["Ba", 0.4341, 0.769, 0.756], ["O", 0.8759, 0.8811, 0.9863], ["O", 0.4778, 0.9744, 0.4323], ["O", 0.1401, 0.6819, 0.8576], ["O", 0.2631, 0.5066, 0.5301], ["Ba", 0.2155, 0.4751, 0.8224], ["Ba", 0.2384, 0.5005, 0.4575], ["Nb", 0.5898, 0.8301, 0.8427], ["Ba", 0.2483, 0.999, 0.4596], ["O", 0.9712, 0.8622, 0.8245], ["O", 0.5367, 0.2588, 0.7475], ["Ba", 0.5889, 0.5337, 0.6734], ["Ba", 0.5789, 0.6019, 0.9136], ["O", 0.4327, 0.5183, 0.753], ["O", 0.3435, 0.6913, 0.6697], ["Nb", 0.4243, 0.825, 0.6487], ["O", 0.7807, 0.669, 0.6653], ["O", 0.5963, 0.4019, 0.6129], ["O", 0.4642, 0.7956, 0.8767], ["Ba", 0.1922, 0.5079, 0.6689], ["O", 0.3714, 0.3783, 0.4011], ["O", 0.5544, 0.7632, 0.6199], ["O", 0.1256, 0.129, 0.99], ["O", 0.2839, 0.7552, 0.4347], ["O", 0.5369, 0.2287, 0.9574], ["O", 0.9238, 0.1698, 0.8753], ["O", 0.385, 0.3708, 0.6857], ["Nb", 0.9704, 0.2572, 0.8313], ["O", 0.7593, 0.4978, 0.7245], ["Ba", 0.7592, 0.2592, 0.9296], ["O", 0.1489, 0.269, 0.8476], ["Ba", 0.0063, 0.513, 0.9273], ["O", 0.6262, 0.6281, 0.9899], ["O", 0.8799, 0.7127, 0.7526], ["Ba", 0.5059, 0.502, 0.5524], ["O", 0.0832, 0.0466, 0.5137], ["O", 0.3179, 0.9209, 0.6182], ["O", 0.399, 0.0573, 0.5215], ["O", 0.5125, 0.5304, 0.4351], ["Ba", 0.6423, 0.4503, 0.7919], ["Ba", 0.7604, 0.2406, 0.5712], ["O", 0.2786, 0.9826, 0.9581], ["Nb", 0.1358, 0.8379, 0.8358], ["O", 0.7285, 0.0314, 0.9556], ["Ba", 0.8953, 0.916, 0.5104], ["O", 0.1815, 0.9525, 0.8718], ["O", 0.622, 0.6967, 0.5285], ["O", 0.6541, 0.3676, 0.5187], ["O", 0.4738, 0.7789, 0.9607], ["O", 0.2171, 0.2417, 0.4355], ["O", 0.8757, 0.8749, 0.4023], ["Ba", 0.8604, 0.9221, 0.8979], ["O", 0.6371, 0.0812, 0.6142], ["Ba", 0.7701, 0.6607, 0.5878], ["Nb", 0.3986, 0.3557, 0.7391], ["O", 0.1274, 0.6203, 0.3993], ["O", 0.3735, 0.3803, 0.9856], ["O", 0.2482, 0.3065, 0.7575]]}, "structure_after_r2scan": {"lattice_angstrom": [[10.88, 0.0, 0.0], [0.0, 10.88, 0.0], [0.0, 0.0, 34.795]], "sites_fractional": [["Si", 0.9765, 0.9782, 0.3911], ["Si", 0.2664, 0.2678, 0.3915], ["Si", 0.0175, 0.5148, 0.3915], ["Si", 0.2311, 0.7281, 0.3916], ["Si", 0.5222, 0.0183, 0.3897], ["Si", 0.7328, 0.2283, 0.3902], ["Si", 0.4795, 0.4799, 0.3917], ["Si", 0.7727, 0.7677, 0.3916], ["Si", 0.1245, 0.3736, 0.3521], ["Si", 0.3735, 0.123, 0.3529], ["Si", 0.125, 0.8748, 0.3535], ["Si", 0.3747, 0.6235, 0.3523], ["Si", 0.6262, 0.3756, 0.3532], ["Si", 0.875, 0.1223, 0.3518], ["Si", 0.6274, 0.8722, 0.3525], ["Si", 0.8746, 0.6228, 0.353], ["Si", 0.9994, 0.2488, 0.3131], ["Si", 0.2489, 0.9989, 0.3134], ["Si", 0.0008, 0.7487, 0.3132], ["Si", 0.2494, 0.4992, 0.3124], ["Si", 0.499, 0.2505, 0.3133], ["Si", 0.7492, 0.9989, 0.3123], ["Si", 0.5, 0.7495, 0.3133], ["Si", 0.7495, 0.5, 0.3133], ["Si", 0.125, 0.125, 0.2736], ["Si", 0.375, 0.375, 0.2736], ["Si", 0.125, 0.625, 0.2736], ["Si", 0.375, 0.875, 0.2736], ["Si", 0.625, 0.125, 0.2736], ["Si", 0.875, 0.375, 0.2736], ["Si", 0.625, 0.625, 0.2736], ["Si", 0.875, 0.875, 0.2736], ["Si", 0.0, 0.0, 0.2345], ["Si", 0.25, 0.25, 0.2345], ["Si", 0.0, 0.5, 0.2345], ["Si", 0.25, 0.75, 0.2345], ["Si", 0.5, 0.0, 0.2345], ["Si", 0.75, 0.25, 0.2345], ["Si", 0.5, 0.5, 0.2345], ["Si", 0.75, 0.75, 0.2345], ["Si", 0.125, 0.375, 0.1954], ["Si", 0.375, 0.125, 0.1954], ["Si", 0.125, 0.875, 0.1954], ["Si", 0.375, 0.625, 0.1954], ["Si", 0.625, 0.375, 0.1954], ["Si", 0.875, 0.125, 0.1954], ["Si", 0.625, 0.875, 0.1954], ["Si", 0.875, 0.625, 0.1954], ["Si", 0.0, 0.25, 0.1563], ["Si", 0.25, 0.0, 0.1563], ["Si", 0.0, 0.75, 0.1563], ["Si", 0.25, 0.5, 0.1563], ["Si", 0.5, 0.25, 0.1563], ["Si", 0.75, 0.0, 0.1563], ["Si", 0.5, 0.75, 0.1563], ["Si", 0.75, 0.5, 0.1563], ["Si", 0.125, 0.125, 0.1173], ["Si", 0.375, 0.375, 0.1173], ["Si", 0.125, 0.625, 0.1173], ["Si", 0.375, 0.875, 0.1173], ["Si", 0.625, 0.125, 0.1173], ["Si", 0.875, 0.375, 0.1173], ["Si", 0.625, 0.625, 0.1173], ["Si", 0.875, 0.875, 0.1173], ["Si", 0.9989, 0.0003, 0.0775], ["Si", 0.2509, 0.2496, 0.0786], ["Si", 0.9999, 0.5017, 0.0774], ["Si", 0.2486, 0.7506, 0.0776], ["Si", 0.4997, 0.0022, 0.0773], ["Si", 0.7486, 0.2509, 0.0772], ["Si", 0.5012, 0.499, 0.0785], ["Si", 0.7511, 0.7506, 0.0778], ["Si", 0.1283, 0.3769, 0.0399], ["Si", 0.3768, 0.1297, 0.0379], ["Si", 0.1234, 0.8736, 0.0375], ["Si", 0.3751, 0.6239, 0.0402], ["Si", 0.6244, 0.3758, 0.0376], ["Si", 0.8736, 0.1276, 0.0378], ["Si", 0.627, 0.8788, 0.0386], ["Si", 0.8781, 0.6282, 0.0372], ["Si", 0.0218, 0.2361, 0.0012], ["Si", 0.23, 0.0221, 0.0013], ["Si", 0.9778, 0.7741, 0.9965], ["Si", 0.2697, 0.4831, 0.0005], ["Si", 0.4776, 0.2761, 0.9974], ["Si", 0.7692, 0.9833, 0.9985], ["Si", 0.5188, 0.7314, 0.0029], ["Si", 0.7318, 0.5225, 0.9998], ["Ba", 0.8925, 0.2603, 0.7325], ["Nb", 0.8804, 0.5973, 0.7065], ["O", 0.6006, 0.3635, 0.8772], ["O", 0.0241, 0.0299, 0.4316], ["O", 0.6578, 0.9592, 0.8584], ["Ba", 0.0677, 0.7758, 0.6196], ["O", 0.0139, 0.133, 0.7898], ["O", 0.2075, 0.5428, 0.9632], ["O", 0.0168, 0.732, 0.9535], ["Ba", 0.9895, 0.2285, 0.4677], ["O", 0.9832, 0.2863, 0.9589], ["O", 0.0925, 0.5438, 0.6001], ["O", 0.7978, 0.2531, 0.8012], ["Nb", 0.4373, 0.3123, 0.8712], ["Ba", 0.2288, 0.0759, 0.5638], ["O", 0.7257, 0.7142, 0.4321], ["O", 0.6009, 0.6772, 0.8067], ["O", 0.815, 0.0315, 0.7213], ["O", 0.7364, 0.0651, 0.5192], ["Nb", 0.1441, 0.4214, 0.566], ["O", 0.2401, 0.3133, 0.5946], ["O", 0.4821, 0.8947, 0.6911], ["O", 0.3411, 0.4408, 0.8864], ["Ba", 0.7453, 0.4923, 0.4606], ["O", 0.9593, 0.4141, 0.8336], ["O", 0.018, 0.7087, 0.687], ["O", 0.9875, 0.4585, 0.7021], ["O", 0.9893, 0.4634, 0.4346], ["Ba", 0.4666, 0.2234, 0.628], ["Ba", 0.2499, 0.7559, 0.9305], ["Ba", 0.5792, 0.9292, 0.5576], ["Ba", 0.9868, 0.8932, 0.7455], ["O", 0.0131, 0.341, 0.5436], ["Ba", 0.1478, 0.1456, 0.9129], ["O", 0.624, 0.1265, 0.4004], ["Ba", 0.2674, 0.1007, 0.8093], ["O", 0.7736, 0.4811, 0.9568], ["O", 0.414, 0.3159, 0.8184], ["Ba", 0.7192, 0.9305, 0.6628], ["O", 0.7108, 0.7232, 0.8755], ["Ba", 0.4971, 0.998, 0.9294], ["O", 0.7767, 0.2734, 0.4323], ["Ba", 0.5188, 0.758, 0.4605], ["O", 0.4938, 0.9043, 0.8026], ["O", 0.379, 0.1549, 0.8832], ["Ba", 0.8483, 0.6283, 0.8221], ["O", 0.2028, 0.8372, 0.7904], ["Ba", 0.665, 0.0616, 0.7836], ["O", 0.8881, 0.8216, 0.5794], ["Ba", 0.5757, 0.1689, 0.4785], ["Ba", 0.4208, 0.7486, 0.7568], ["O", 0.8742, 0.8805, 0.9868], ["O", 0.4767, 0.9745, 0.4317], ["O", 0.1197, 0.6613, 0.8585], ["O", 0.2484, 0.4866, 0.5287], ["Ba", 0.1986, 0.4545, 0.8221], ["Ba", 0.2395, 0.4972, 0.4556], ["Nb", 0.5753, 0.8102, 0.8439], ["Ba", 0.2478, 0.9984, 0.4579], ["O", 0.9543, 0.8421, 0.8245], ["O", 0.5253, 0.2371, 0.7495], ["Ba", 0.5779, 0.5244, 0.6739], ["Ba", 0.564, 0.5856, 0.9161], ["O", 0.4204, 0.4965, 0.7534], ["O", 0.3512, 0.6708, 0.6712], ["Nb", 0.4146, 0.8129, 0.6496], ["O", 0.7774, 0.6525, 0.6654], ["O", 0.5912, 0.4075, 0.6107], ["O", 0.4497, 0.7758, 0.8777], ["Ba", 0.1836, 0.4961, 0.6701], ["O", 0.3741, 0.3728, 0.4014], ["O", 0.5508, 0.7662, 0.6211], ["O", 0.1239, 0.1273, 0.9909], ["O", 0.2823, 0.7559, 0.4347], ["O", 0.5297, 0.225, 0.9572], ["O", 0.9097, 0.1516, 0.8758], ["O", 0.3807, 0.3506, 0.6853], ["Nb", 0.9553, 0.2345, 0.8306], ["O", 0.7502, 0.4805, 0.7253], ["Ba", 0.7527, 0.2541, 0.9302], ["O", 0.1329, 0.2485, 0.8472], ["Ba", 0.0044, 0.5081, 0.93], ["O", 0.6236, 0.6264, 0.9906], ["O", 0.8773, 0.6897, 0.7523], ["Ba", 0.4972, 0.4938, 0.5482], ["O", 0.0875, 0.0372, 0.5139], ["O", 0.2978, 0.8995, 0.6204], ["O", 0.4071, 0.0476, 0.5226], ["O", 0.5105, 0.5283, 0.435], ["Ba", 0.6274, 0.426, 0.794], ["Ba", 0.7658, 0.2404, 0.5681], ["O", 0.2737, 0.9792, 0.9589], ["Nb", 0.1175, 0.817, 0.8367], ["O", 0.7239, 0.0278, 0.9562], ["Ba", 0.9007, 0.9101, 0.5074], ["O", 0.1595, 0.9319, 0.8731], ["O", 0.6101, 0.6902, 0.5287], ["O", 0.6534, 0.3627, 0.5174], ["O", 0.4677, 0.7736, 0.9615], ["O", 0.2154, 0.2388, 0.4346], ["O", 0.8741, 0.8735, 0.403], ["Ba", 0.8476, 0.9077, 0.8984], ["O", 0.6387, 0.0816, 0.6132], ["Ba", 0.7563, 0.645, 0.5863], ["Nb", 0.3893, 0.3339, 0.7388], ["O", 0.1229, 0.623, 0.4004], ["O", 0.3746, 0.3825, 0.9865], ["O", 0.2388, 0.2823, 0.7562]]}, "definitions": "The barrier for holes is the channel's valence edge less the insulator's, and that for electrons is the insulator's conduction edge less the channel's. By our own rule, the glass's valence edge passes over one filled level for every 20 anions, which in oxides usually puts it 0.2 to 0.7 eV under the highest, and with nitrogen can put it further. Its conduction edge passes over up to as many empty levels that are spread over fewer than ten atoms.", "run_times": ["r²SCAN and HSE06 on the channel's crystal in our DFT code (8 atoms): 26 s on 16 vCPUs (Intel Xeon).", "melt, quench and vibrations of the glass with PET-MAD, 6 runs (92 atoms): 1,132 to 1,307 s each on 4 vCPUs (Intel Xeon).", "r²SCAN relaxation of the glass in our DFT code, 6 runs (92 atoms): 484 to 1,802 s each on 16 vCPUs (Intel Xeon).", "levels of the glass in our DFT code, once with HSE06 and twice with dielectric-dependent PBE0, 6 runs (92 atoms): 371 to 509 s each on 16 vCPUs (Intel Xeon).", "melt and quench of the insulator on the channel with PET-MAD, 10 runs (196 atoms): 357 to 986 s each on 16 vCPUs (AMD EPYC, Intel Xeon).", "r²SCAN relaxation of the stack in our DFT code, 10 runs (196 atoms): 131 to 305 s each on 16 vCPUs (Intel Xeon)."]}